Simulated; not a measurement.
{"formula": "Cs3BaCd2Cl9", "space_group": "P-3m1", "property": "effective masses", "method": {"name": "r²SCAN+rVV10 without spin–orbit coupling or phonons, as the bare bands' conductivity masses, averaged over each edge's carriers at 300 K", "program": "The DFT code and BoltzTraP2 26.3.1", "known_error": "In our tests against HSE06 with spin–orbit coupling, r²SCAN's mean masses were 8% off for the electrons of 12 semiconductors and 13% off for the holes of nine, which were mostly too light."}, "notes": ["A carrier's mass is the harmonic mean over directions.", "The distance to the next band is the least at one k-point, among the states within 0.1 eV of the edge.", "The remaining notes are on the crystal's structure and ground state.", "The gap of a halide in r²SCAN+rVV10 is typically 25 to 35% too narrow, by our tests."], "values": {"electron_mass_mₑ": 0.42, "electron_masses_by_direction_mₑ": {"in the ab plane": 0.36, "along c": 0.62}, "electron_density_of_states_mass_mₑ": 0.42, "effective_density_of_conduction_states_at_300_K_per_cm3": 6.8e+18, "conduction_bottom_at": "Γ", "distance_to_the_next_conduction_band_eV": 2.03, "hole_mass_mₑ": 1.1, "hole_masses_by_direction_mₑ": {"in the ab plane": 1.1, "along c": 1.2}, "hole_density_of_states_mass_mₑ": 6.1, "effective_density_of_valence_states_at_300_K_per_cm3": 3.7e+20, "valence_top_at": "L", "distance_to_the_next_valence_band_eV": 0.0}, "structure": {"cell": {"a": 7.595, "c": 9.692}, "sites": [["Cs", "1a", 0, 0, 0], ["Cs", "2d", "1/3", "2/3", 0.3031], ["Ba", "1b", 0, 0, 0.5], ["Cd", "2d", "1/3", "2/3", 0.848], ["Cl", "3e", 0.5, 0, 0], ["Cl", "6i", 0.174, 0.826, 0.6921]], "relaxed_in": "r²SCAN+rVV10", "starting_structure": "a calculated one from the Alexandria database"}, "ground_state": {"method": "r²SCAN+rVV10", "program": "dft", "energy_above_hull_meV_per_atom": 46, "magnetic_order": "none"}, "notes_on_the_results": {"notes": ["The valence band comes within 0.02 eV of its top at Γ too."]}, "run_times": {"this_property": ["r²SCAN+rVV10 single point with band energies, 6 runs (15 atoms, 18 k-points): from 10 s (bands at 24 k-points) to 47 s (bands at 320 k-points) on 16 vCPUs (Intel Xeon), summing to 2.4 min.", "r²SCAN+rVV10 single point with band energies (15 atoms, 18 k-points, bands at 1 k-point): 11 s on 4 vCPUs (Intel Xeon).", "BoltzTraP2, band interpolation and Boltzmann transport (15 atoms, 12 bands, 465 irreducible k-points): 11 s on 4 vCPUs (Intel Xeon).", "Together these used 40 vCPU-minutes."]}}